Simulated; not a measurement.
{"formula": "LaIr3", "space_group": "R-3m", "property": "relaxed structure and ground state", "method": {"name": "rev-vdW-DF2", "program": "VASP 6.6.1", "in_general": "The crystal is relaxed with density functional theory in VASP, a plane-wave PAW code, using rev-vdW-DF2, a nonlocal van der Waals functional, with spin. DFT starts from a learned potential's guess (PET-MAD or PET-OMat) where that lies near the starting structure, and from the starting structure too where the guess goes far. A few collinear magnetic orders are tried wherever a moment survives, and the relaxation keeps the starting symmetry unless such an order lowers it. All this is at 0 K, for perfectly ordered crystals, without zero-point energy, spin–orbit coupling or a Hubbard U. VASP gives the energies, forces and stresses, and our own optimiser moves the atoms and the cell, with the stress corrected for the finite cutoff."}, "values": {"volume_Å3_per_atom": 18.51, "density_g_per_cm3": 16.04, "formation_energy_eV_per_atom": -0.53, "band_gap_eV": 0.0, "magnetic_order": "none"}, "structure": {"cell": {"a": 5.383, "c": 26.557}, "sites": [["La", "3a", 0, 0, 0], ["La", "6c", 0, 0, 0.1398], ["Ir", "3b", 0, 0, 0.5], ["Ir", "6c", 0, 0, 0.3318], ["Ir", "18h", 0.1647, 0.8353, 0.4137]], "relaxed_in": "rev-vdW-DF2", "starting_structure": "a calculated one from the Materials Project", "before_relaxation": {"space_group": "R-3m", "cell": {"a": 5.393, "c": 26.583}, "sites": [["La", "3a", 0, 0, 0], ["La", "6c", 0, 0, 0.1396], ["Ir", "3b", 0, 0, 0.5], ["Ir", "6c", 0, 0, 0.3313], ["Ir", "18h", 0.1641, 0.8359, 0.4134]]}}, "notes_on_the_results": {"notes": ["Relaxed LaIr₃: space group R-3m, 12 atoms in the primitive cell, 18.51 Å³ per atom, 16.04 g/cm³", "Neighbours: La1 has 18 Ir (6 at 3.11 and 12 at 3.43 Å) and 2 La at 3.71 Å. La2 has 12 Ir (6 at 3.12, 3 at 3.19 and 3 at 3.39 Å) and 4 La (3 at 3.42 and 1 at 3.71 Å). Ir1 has 6 Ir at 2.76 Å and 6 La at 3.19 Å [icosahedron]. Ir2 has 9 Ir (3 at 2.62, 3 at 2.66 and 3 at 3.11 Å) and 3 La at 3.11 Å. Ir3 has 7 Ir at 2.62 to 2.76 Å and 5 La (2 at 3.12, 1 at 3.39 and 2 at 3.43 Å) [icosahedron].", "Formation energy: −0.530 eV per atom, from double hcp La (space group P6_3/mmc) and fcc Ir (space group Fm-3m).", "Magnetism: no moments. No lower state came from starting with parallel or opposed spins.", "Band gap (rev-vdW-DF2): none, so it is a metal. The density of states at the Fermi level, averaged over about 0.1 eV, is 0.95 per eV per atom."]}, "run_times": {"this_calculation": ["VASP, rev-vdW-DF2 single point, 13 runs (12 atoms): from 69 s (25 k-points, spin-polarised, light settings) to 4.2 min (108 k-points, spin-polarised, light settings) on 16 vCPUs, summing to 42 min.", "The learned potential PET-OMat, finite-difference Hessian to precondition DFT's relaxation (12 atoms): 12 s on 4 vCPUs (Intel Xeon).", "VASP, rev-vdW-DF2 relaxation (12 atoms, 108 k-points, 4 steps): 6.2 min on 16 vCPUs (Intel Xeon).", "VASP, rev-vdW-DF2 single point with band energies (12 atoms, 242 k-points, bands at 68 k-points): 7.0 min on 16 vCPUs (Intel Xeon).", "Together these used 15 vCPU-hours."]}}